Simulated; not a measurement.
{"formula": "Ba2ScTaO6", "space_group": "Fm-3m", "property": "point defect", "of": {"defect": "K on Ba's site"}, "method": {"name": "DD-RSH-CAM supercell at one k-point, with the atoms held where r²SCAN left them after a search in PBEsol, and corrected for its size", "program": "VASP 6.6.1, with our DFT code for the band gap and the permittivities, and pydefect 0.10.1 for the correction", "known_error": "Four deep acceptors' levels were 0.4 to 1.2 eV deeper than measured."}, "notes": ["Charges from +1 to −1 were calculated, in a supercell of 60 atoms whose images lie 10.1 Å apart. There, at one mean-value k-point, away from Γ, VASP relaxed nine defect structures with PBEsol, and then, with r²SCAN, the best at each charge that the defect held. A relaxation stops, often at its first step in the second functional, once it is predicted to gain under 4 meV more in the first or 8 meV in the second, and that gain is counted. One that runs out of steps may have up to 50 meV left. The size correction (after Kumagai and Oba) uses a static permittivity of 38.", "This K has no valence electron left to give once the defect's charge is −1, so at +1 the further holes are on the host's atoms. Only the nearest neighbours are listed, so longer bonds may be left out.", "The remaining notes are on the crystal's structure and ground state.", "In a wide-gap oxide of Ti, V, Nb, Ta, Mo or W, the gap in r²SCAN is typically 0 to 15% below the measured edge of absorption, by our tests."], "caution": "Some of these results are doubtful; see the notes after them.", "values": {"host_band_gap_eV": 5.84, "stable_charges": null, "transition_levels": [{"charges": "+1/0", "above_valence_band_eV": null, "below_conduction_band_eV": null}, {"charges": "0/-1", "above_valence_band_eV": null, "below_conduction_band_eV": null}]}, "structure": {"cell": {"a": 8.237}, "sites": [["Ba", "8c", 0.25, 0.25, 0.25], ["Sc", "4a", 0, 0, 0], ["Ta", "4b", 0.5, 0.5, 0.5], ["O", "24e", 0.2574, 0, 0]], "relaxed_in": "r²SCAN", "starting_structure": "a calculated one from the Materials Project"}, "ground_state": {"method": "r²SCAN", "program": "our DFT code", "energy_above_hull_meV_per_atom": 0, "magnetic_order": "none"}, "notes_on_the_results": {"notes": ["VASP then ran DD-RSH-CAM on three of the defect's structures and on the perfect cell, with the atoms held. Those are the states that were stable in r²SCAN or might become so, and the hybrid hasn't tested any other charge. The valence-band top is the perfect cell's highest level, moved by r²SCAN's step from its k-point to the true top, and the gap of 5.8 eV is DD-RSH-CAM's by our DFT code. These values leave out spin–orbit coupling, which narrows the ground state's gap by 0.07 eV. DD-RSH-CAM's share of exact exchange falls from 100% at short range to 22% at long range, which is the inverse of the crystal's electronic permittivity, and is half way between at 0.3 Å. Where a band edge is made of d levels whose shell isn't full, DD-RSH-CAM's gap can be far too wide: by 1 to 3 eV in the monoxides from MnO to NiO (Liu et al., 2020, J. Phys.: Condens. Matter 32, 015502). In our tests it is 0.7 eV too wide in TiO₂, whose shell is empty, and in LiCoO₂, whose cobalt has no moment, it is 6.5 eV where HSE06 gives 4.2.", "The study in r²SCAN has these doubts. A hole traps itself beside it by 0.48 eV, and in the perfect crystal by 0.33 eV, so the defect hardly binds it, and the energy and levels at a charge of 0 aren't counted. The hybrid ran only on its structures, so a level beside a charge of 0 isn't settled here either.", "As the Fermi level rises through the gap, the defect's charge seems to go from +1 to 0, then −1. (+1/0) isn't settled, and came out 0.90 eV above the valence-band top and 4.94 eV below the conduction-band bottom. (0/−1) isn't settled, and came out 1.15 eV above the valence-band top and 4.70 eV below the conduction-band bottom.", "Counting from the valence-band top, the study from r²SCAN's energies, in HSE06's gap of 4.7 eV, has (0/−1) at 0.48 eV. That puts (0/−1) 4.18 eV below HSE06's conduction-band bottom. That study's energy at a charge of 0 isn't plain r²SCAN's, whose self-interaction tends to spread a carrier. The trapped hole's energy is taken from its orbital, as calculated in the same structure without that carrier. Not all of that study's levels are settled.", "At a charge of −1, it has 12 O at 2.96 Å, 4 Sc at 3.55 Å and 4 Ta at 3.55 Å, where Ba had 12 O at 2.91 Å, 4 Sc at 3.57 Å and 4 Ta at 3.57 Å. At a charge of 0, with one unpaired electron and 69% of the atoms' spin on one O, it has 12 O at 2.92 to 2.97 Å, 3 Sc at 3.52 to 3.54 Å and 3 Ta at 3.52 to 3.55 Å, where Ba had 12 O at 2.91 Å, 3 Sc at 3.57 Å and 3 Ta at 3.57 Å. At a charge of +1, it has 11 O at 2.58 to 3.09 Å, where Ba had 12 O at 2.91 Å (of which 1 O is now 3.17 Å away), and one O atom has moved 0.9 Å towards the defect's site, and two O have formed a bond of 1.54 Å.", "At a charge of 0, DD-RSH-CAM leaves a force of 1.6 eV/Å, net of any in the perfect cell, on an atom, so that state might gain up to some tenths of an eV by relaxing. With self-interaction taken out, the study in r²SCAN traps a hole 0.48 eV from the valence-band top, at a charge of 0. Methods can differ by half an eV or more on such a carrier, even on one structure.", "No starting structure put a second hole into the first one's distortion, so a state with two may lie lower than any here, which would deepen its level or add one."]}, "run_times": {"this_property": ["Our DFT code, r²SCAN DFPT permittivity and Born charges with their ground state (10 atoms, 4×4×4 k-mesh, further k-points of its own for the field's response): 13 s on 4 vCPUs (AMD EPYC).", "Our DFT code, RPA@r²SCAN dielectric matrix at one q-point with its ground state (10 atoms, 4 k-points, 1,254 empty bands, 150 eV screening cutoff): 7 s on 16 vCPUs (AMD EPYC).", "Our DFT code, DD-RSH-CAM single point (10 atoms, 4×4×4 k-mesh): 21 s on 16 vCPUs (AMD EPYC).", "Our DFT code, HSE06 single point (10 atoms, 4×4×4 k-mesh): 11 s on 16 vCPUs (AMD EPYC).", "Our DFT code, r²SCAN single point with band energies (10 atoms, 5×5×5 k-mesh, bands at 4 k-points): 7 s on 4 vCPUs (AMD EPYC).", "Our DFT code, r²SCAN DFPT Γ-point phonons, permittivity and Born charges with their ground state (10 atoms, 4×4×4 k-mesh, further k-points of its own for the field's response): 33 s on 4 vCPUs (AMD EPYC).", "pydefect, finite-size charge corrections, 14 runs: 2 to 4 s each on 4 vCPUs, summing to 40 s.", "Its runs, timed or not, include those on the perfect crystal, and the semilocal search for the defect's structures."]}}